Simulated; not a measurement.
{"formula": "AgTaWO6", "space_group": "R3", "property": "Seebeck coefficient against doping and temperature", "of": {"carriers": "electrons"}, "method": {"name": "Boltzmann equation at a constant relaxation time, on HSE06's bands with spin–orbit coupling, as our own script fitted them to its levels and r²SCAN's", "program": "The DFT code and BoltzTraP2 26.3.1", "known_error": "In our only tests with gaps over 1 eV in r²SCAN, on three oxides and TiCoSb, whose gaps reach 2.2 eV, it fell short of all 14 measured coefficients, typically by a third."}, "notes": ["BoltzTraP2 interpolated the bands from 517 k-points that symmetry leaves distinct, and misses further points near the edges by about 1 meV.", "Each mass is that of one parabolic band with as many electrons and the same conductivity or Seebeck coefficient.", "The values without an axis are for grains of all orientations side by side.", "While one sign of carrier conducts, the coefficient depends on how the relaxation time changes with energy, and not on its length. The second set of values has scattering in proportion to the density of states, which in doped crystals missed measurements by more, nearly always falling short, and sometimes had the wrong sign.", "Doping only moves the Fermi level in the static crystal's bands, which is crude at 10²¹ per cm³. Phonon drag and polarons are left out, and whether the crystal can be so doped or so heated isn't calculated.", "The remaining notes are on the crystal's structure and ground state.", "r²SCAN puts Cu's and Ag's filled d levels too high, so such a compound's gap is typically 0.8 to 1.5 eV too narrow, and can close.", "With spin–orbit coupling a gap in r²SCAN is usually too narrow, so it needn't be nearer the real one than the gap without."], "caution": "Some of these results are doubtful; see the notes after them.", "values": {"net_doping_per_cm3": [1e+18, 1e+19, 1e+20, 1e+21], "seebeck_coefficient_microvolt_per_K": {"300 K": [-593, -397, -223, -100], "600 K": [-726, -528, -334, -152], "900 K": [-774, -576, -378, -185]}, "seebeck_coefficient_with_scattering_by_density_of_states_microvolt_per_K": {"300 K": [-511, -313, -129, -76], "600 K": [-631, -433, -246, -122], "900 K": [-711, -513, -320, -159]}, "seebeck_coefficient_by_axis_microvolt_per_K": {"a": {"300 K": [-602, -406, -228, -101], "600 K": [-729, -531, -336, -153], "900 K": [-776, -578, -380, -186]}, "c": {"300 K": [-580, -384, -214, -99], "600 K": [-720, -522, -329, -150], "900 K": [-771, -573, -375, -182]}}, "conductivity_over_relaxation_time_1e18_per_ohm_m_s": {"300 K": [0.023, 0.23, 2.4, 29], "600 K": [0.027, 0.27, 2.7, 30], "900 K": [0.028, 0.28, 2.9, 29]}, "conductivity_over_relaxation_time_by_axis_1e18_per_ohm_m_s": {"a": {"300 K": [0.02, 0.2, 2.2, 27], "600 K": [0.025, 0.25, 2.5, 28], "900 K": [0.026, 0.26, 2.7, 28]}, "c": {"300 K": [0.029, 0.29, 2.9, 34], "600 K": [0.031, 0.31, 3.2, 34], "900 K": [0.032, 0.32, 3.3, 33]}}, "fermi_level_above_the_conduction_band_bottom_eV": {"300 K": [-0.11, -0.05, 0.03, 0.15], "600 K": [-0.28, -0.16, -0.03, 0.13], "900 K": [-0.47, -0.29, -0.11, 0.11]}, "conductivity_mass_in_electron_masses": {"300 K": [1.2, 1.2, 1.2, 0.96], "600 K": [1.0, 1.0, 1.0, 0.95], "900 K": [0.99, 0.99, 0.99, 0.96]}, "seebeck_mass_in_electron_masses": {"300 K": [2.2, 2.2, 2.5, 3.6], "600 K": [3.0, 3.0, 3.1, 3.1], "900 K": [2.9, 2.9, 2.9, 2.8]}, "highest_power_factor_over_relaxation_time_1e10_W_per_m_K2_s": {"300 K": 30, "600 K": 68, "900 K": 100}, "doping_at_that_power_factor_per_cm3": {"300 K": 8e+20, "600 K": 1e+21, "900 K": 1e+21}, "seebeck_coefficient_at_that_power_factor_microvolt_per_K": {"300 K": -115, "600 K": -152, "900 K": -185}, "gap_of_these_bands_eV": 3.0}, "structure": {"cell": {"a": 5.444, "c": 13.562}, "sites": [["Ag", "3a", 0, 0, 0], ["Ta", "3a", 0, 0, 0.2574], ["W", "3a", 0, 0, 0.7561], ["O", "9b", 0.0035, 0.462, 0.4923], ["O", "9b", 0.1174, 0.777, 0.329]], "relaxed_in": "r²SCAN", "starting_structure": "a calculated one, made by putting other elements into a structure from the Materials Project or the Crystallography Open Database and relaxing it with the learned potential PET-OMat"}, "ground_state": {"method": "r²SCAN", "program": "dft", "energy_above_hull_meV_per_atom": 26, "magnetic_order": "none"}, "notes_on_the_results": {"notes": ["The bands are r²SCAN's, corrected by a fit to HSE06's own levels at 44 k-points. Near the edges the fit misses a point that is left out of it by about 2 meV, on average.", "The bands have a gap of 3.00 eV, against a gap of 1.95 eV in r²SCAN with spin–orbit coupling.", "Within 0.3 eV of their bottom, the conduction bands have minima at Γ (one valley) and at Γ (one valley, 0.06 eV higher).", "The highest power factor is sought among the dopings of 10¹⁷ to 10²¹ per cm³ that give the coefficient the carriers' own sign, and leave the Fermi level within 0.5 eV of the gap. At 600 and 900 K it is still rising at one of those limits."]}, "run_times": {"this_property": ["r²SCAN+SOC single point with band energies, 6 runs (9 atoms, 98 k-points): from 5 s (bands at 10 k-points) to 37 s (bands at 148 k-points) on 16 vCPUs, summing to 2.3 min.", "r²SCAN+SOC single point with band energies (9 atoms, 98 k-points, bands at 6 k-points): 23 s on 4 vCPUs (Intel Xeon).", "Gaussian-process model of a hybrid's correction to the bands, 3 runs: 5 to 6 s each on 4 vCPUs (Intel Xeon), summing to 17 s.", "HSE06+SOC single point with band energies, 2 runs (9 atoms, 50 k-points, light settings): 71 s (bands at 19 k-points) and 2.4 min (bands at 15 k-points) on 16 vCPUs.", "BoltzTraP2, band interpolation and Boltzmann transport (9 atoms, 18 bands, 517 irreducible k-points): 15 s on 4 vCPUs (Intel Xeon).", "BoltzTraP2, band interpolation and search for valleys (9 atoms, 18 bands, 517 irreducible k-points): 5 s on 4 vCPUs (Intel Xeon).", "Together these used 98 vCPU-minutes."]}}